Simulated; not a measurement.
{"formula": "LaAgF4", "space_group": "P4/mmm", "property": "elastic stiffness", "method": {"name": "r²SCAN, from the stresses under strains of about 1% with the atoms relaxed, at 0 K", "program": "dft", "known_error": "In our tests of r²SCAN on semiconductors and insulators without moments, the bulk modulus was typically 6% from the measured one (167 crystals), and the shear modulus 4%, mostly too high (57)."}, "notes": ["The constants are the independent ones, in Voigt's notation, with x along a and y in the plane of a and b.", "The first three moduli are a polycrystal's, as Hill's means of Reuss's and Voigt's bounds, and they give the sound speeds and the Debye temperature. The hydrostatic bulk modulus is a single crystal's, in the limit of zero pressure. The minimum conductivity is Cahill's estimate of what vibrations alone would carry in the same solid fully disordered, at high temperature, and isn't the crystal's.", "An elastically stable crystal can still have unstable vibrations.", "The remaining notes are on the crystal's structure and ground state.", "r²SCAN puts Cu's and Ag's filled d levels too high, so such a compound's gap is typically 1 to 2 eV too narrow, and can close."], "structure": {"cell": {"a": 4.069, "c": 5.776}, "sites": [["Ag", "1a", 0, 0, 0], ["La", "1d", 0.5, 0.5, 0.5], ["F", "4i", 0, 0.5, 0.2694]], "relaxed_in": "r²SCAN", "starting_structure": "a calculated one, made by putting other elements into a structure from the Materials Project or the Crystallography Open Database and relaxing it with the learned potential PET-OMat"}, "values": {"bulk_modulus_GPa": 74.1, "shear_modulus_GPa": 23.9, "young_modulus_GPa": 64.7, "poisson_ratio": 0.35, "elastically_stable": true, "elastic_constants_GPa": {"C11": 141, "C12": 62.7, "C13": 46.8, "C33": 92.9, "C44": 14.5, "C66": 28.1}, "density_g_per_cm3": 5.61, "hydrostatic_bulk_modulus_GPa": 71.9, "bulk_modulus_bounds_GPa": [71.9, 76.4], "shear_modulus_bounds_GPa": [21.7, 26.0], "universal_anisotropy_index": 1.0, "bulk_over_shear_modulus": 3.11, "young_moduli_along_x_y_z_GPa": [104, 104, 71.4], "linear_compressibilities_along_x_y_z_per_TPa": [3.17, 3.17, 7.57], "longitudinal_sound_speed_km_per_s": 4.35, "transverse_sound_speed_km_per_s": 2.06, "mean_sound_speed_km_per_s": 2.32, "debye_temperature_K": 275, "minimum_lattice_thermal_conductivity_W_per_m_K": 0.74}, "ground_state": {"method": "r²SCAN", "program": "dft", "energy_above_hull_meV_per_atom": 58, "magnetic_order": "none"}, "run_times": {"this_property": ["r²SCAN relaxation in a fixed cell for the elastic constants, 5 runs (6 atoms, 245 k-points): from 5 s (1 step) to 23 s (4 steps) on 4 vCPUs, summing to 54 s."]}}